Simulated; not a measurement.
{"formula": "InAsS4", "space_group": "I-4", "property": "point defect", "of": {"defect": "F on S's site"}, "method": {"name": "HSE06 supercell at one k-point, with the atoms held where r²SCAN+rVV10 left them after a search in PBEsol, and corrected for its size", "program": "VASP 6.6.1, with our DFT code for the band gap and the permittivities, and pydefect 0.10.1 for the correction", "known_error": "Twenty donors' levels were 0.13 eV from measured ones on average, but the eight deeper than 0.1 eV were 0.3 off and the worst 1.2; it binds localised holes less deeply than our study in r²SCAN, by up to 2 eV in the widest gaps."}, "notes": ["Charges from +1 to −1 were calculated, in a supercell of 48 atoms whose images lie 11.4 Å apart. There, at one mean-value k-point, away from Γ, VASP relaxed eleven defect structures with PBEsol, and then, with r²SCAN+rVV10, the best at each charge that the defect held. A relaxation stops, often at its first step in the second functional, once it is predicted to gain under 4 meV more in the first or 8 meV in the second, and that gain is counted. One that runs out of steps may have up to 50 meV left. The size correction (after Kumagai and Oba) uses a static permittivity of 8.3 to 10.5 by axis.", "Only the nearest neighbours are listed, so longer bonds may be left out.", "The remaining notes are on the crystal's structure and ground state.", "The gap in r²SCAN+rVV10 is typically 20 to 30% too narrow, by our tests."], "caution": "Some of these results are doubtful; see the notes after them.", "values": {"host_band_gap_eV": 2.94, "stable_charges": [1, -1], "further_charges_may_be_stable": true, "transition_levels": [{"charges": "+1/-1", "above_valence_band_eV": 1.5, "below_conduction_band_eV": 1.43}]}, "structure": {"cell": {"a": 5.703, "c": 9.33}, "sites": [["In", "2a", 0, 0, 0], ["As", "2c", 0, 0.5, 0.25], ["S", "8g", 0.2063, 0.2518, 0.3744]], "relaxed_in": "r²SCAN+rVV10", "starting_structure": "a calculated one from the Alexandria database"}, "ground_state": {"method": "r²SCAN+rVV10", "program": "our DFT code", "energy_above_hull_meV_per_atom": 84, "magnetic_order": "none"}, "notes_on_the_results": {"notes": ["VASP then ran HSE06 on four of the defect's structures and on the perfect cell, with the atoms held. Those are the states that were stable in r²SCAN or might become so, and the hybrid hasn't tested any other charge. The valence-band top is the perfect cell's highest level, moved by r²SCAN's step from its k-point to the true top, and the gap of 2.9 eV is HSE06's by our DFT code.", "As the Fermi level rises through the gap, the defect's charge goes from +1 to −1. (+1/−1) lies 1.50 eV above the valence-band top and 1.43 eV below the conduction-band bottom. It takes more than one electron at once, but there the charge 0 lies 0.08 eV higher, so near that a negative U isn't shown.", "Counting from the valence-band top, the study from r²SCAN+rVV10's energies, in the same gap, has (+1/0) at 1.34 eV; (0/−1) at 1.47 eV. That study's energy at a charge of 0 isn't plain r²SCAN's, whose self-interaction tends to spread a carrier. The trapped hole's energy is taken from its orbital, as calculated in the same structure without that carrier.", "At a charge of +1, it has 1 As at 1.90 Å and 1 In at 2.30 Å, where S had 1 As at 2.18 Å and 1 In at 2.49 Å, and lies 0.9 Å off the site. At a charge of −1, it has 1 In at 2.00 Å, where S had 1 As at 2.18 Å and 1 In at 2.49 Å (of which 1 As is now 2.70 Å away), and lies 1.1 Å off the site.", "With self-interaction taken out, the study in r²SCAN traps a hole 1.47 eV from the valence-band top, at a charge of 0. Methods can differ by half an eV or more on such a carrier, even on one structure.", "HSE06 often makes so wide a gap too narrow, by a few tenths of an eV or, in the widest, by over 2 eV, so levels may lie further from one edge or both than is given, and one just inside the true gap may be missed."]}, "run_times": {"this_property": ["Our DFT code, r²SCAN single point, 2 runs (6 atoms): 6 s (4×4×4 k-mesh) and 8 s (245 k-points) on 4 vCPUs.", "Our DFT code, r²SCAN single point with band energies, 2 runs (6 atoms, 4×4×4 k-mesh): 6 s (bands at 18 k-points) and 12 s (bands at 81 k-points) on 4 vCPUs (Intel Xeon 6975P-C).", "Our DFT code, HSE06 single point with band energies (6 atoms, 4×4×4 k-mesh, bands at 2 k-points): 19 s on 16 vCPUs (AMD EPYC).", "Our DFT code, r²SCAN single point with band energies (6 atoms, 5×5×5 k-mesh, bands at 4 k-points): 7 s on 4 vCPUs (AMD EPYC).", "Our DFT code, r²SCAN DFPT Γ-point phonons, permittivity and Born charges with their ground state (6 atoms, 5×5×5 k-mesh, further k-points of its own for the field's response): 26 s on 4 vCPUs (Intel Xeon 6975P-C).", "pydefect, finite-size charge corrections, 16 runs: 2 to 3 s each on 4 vCPUs (AMD EPYC), summing to 37 s.", "Its runs, timed or not, include those on the perfect crystal, and the semilocal search for the defect's structures."]}}